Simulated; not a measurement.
{"formula": "Ga5O7(OH)", "space_group": "P6_3mc", "property": "refractive index and optical absorption", "method": {"name": "r²SCAN by independent particles, moved to HSE06's gap, without excitons, local fields, phonons or spin–orbit coupling", "program": "dft", "known_error": "In our tests on 54 crystals with direct gaps over 1.2 eV, it missed the refractive index measured below the gap by 3% on average, while Abbe numbers were about a quarter too high, and absorption near the edge was often only half the measured."}, "notes": ["The remaining notes are on the crystal's structure and ground state.", "The gap in r²SCAN is typically 20 to 30% too narrow, by our tests."], "structure": {"cell": {"a": 5.824, "c": 9.063}, "sites": [["Ga", "2b", "1/3", "2/3", 0], ["Ga", "2b", "1/3", "2/3", 0.3829], ["Ga", "6c", 0.1661, 0.8339, 0.6795], ["O", "2a", 0, 0, 0.0579], ["O", "2b", "1/3", "2/3", 0.7912], ["O", "6c", 0.165, 0.835, 0.2826], ["O", "6c", 0.4849, 0.5151, 0.5433], ["H", "2a", 0, 0, 0.4502]], "relaxed_in": "r²SCAN", "starting_structure": "a calculated one from the Materials Cloud three-dimensional crystals database, as copied in the data set Massive Atomic Diversity"}, "values": {"refractive_index_at_long_wavelengths": 1.86, "electronic_permittivity": 3.48, "refractive_index_at_589_nm": 1.89, "refractive_index_at_589_nm_by_polarisation": {"across c": 1.9, "along c": 1.87}, "birefringence_at_long_wavelengths": 0.033, "birefringence_at_589_nm": 0.035, "abbe_number": 49, "onset_of_direct_absorption_at_1_per_μm_eV": 4.68, "onset_above_band_gap_eV": 0.32, "onset_of_direct_absorption_at_10_per_μm_eV": 5.74, "direct_absorption_at_589_nm_per_μm": 0, "efficiency_of_an_ideal_solar_cell_0.5_μm_thick_by_direct_absorption_percent": 0.0}, "ground_state": {"method": "r²SCAN", "program": "dft", "energy_above_hull_meV_per_atom": 10, "magnetic_order": "none"}, "notes_on_the_results": {"notes": ["Every transition is moved up by 1.16 eV, which makes the least direct gap 4.36 eV, as in HSE06. That is also its band gap.", "The transition across r²SCAN's least direct gap, at Γ, is forbidden or nearly so: its Kane energy 2|p|²/m is under 0.01 eV. The first transition at that point whose mean Kane energy is 1 eV or more lies 0.18 eV higher.", "Direct absorption that is under 1 per μm, but can still matter in a thick piece, begins at the least direct gap of 4.36 eV.", "Some polarisation reaches 1 per μm at 4.61 eV, and at 4.74 eV all of them do, a spread of 0.14 eV. By axis, it is first reached at 4.61 eV across c and 4.74 eV along c.", "The onsets share the error of HSE06's gap. In our tests on crystals other than halides to which it gave 4 to 6 eV, HSE06 missed 14 measured band gaps by 0.4 eV on average, nearly always too narrow, and 28 edges of absorption by as much, either way."]}, "run_times": {"this_property": ["HSE06 single point with band energies (28 atoms, 32 k-points, bands at 2 k-points): 47 s on 16 vCPUs (AMD EPYC).", "r²SCAN single point with independent-particle optics, 2 runs (28 atoms, 75 k-points): 19 s (1 k-point for the optics, 40 empty bands) and 11 min (67 empty bands) on 4 vCPUs (AMD EPYC).", "Together these used 58 vCPU-minutes."]}}